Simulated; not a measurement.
{"formula": "Bi3InSe6", "space_group": "R3m", "property": "refractive index and optical absorption", "method": {"name": "r²SCAN+rVV10 by independent particles, moved to HSE06's gap, without excitons, local fields, phonons or spin–orbit coupling", "program": "dft", "known_error": "In our test on PbTe, whose gap spin–orbit coupling nearly closes, this method falsely made it a solar cell of 28% efficiency."}, "notes": ["Local fields would lower the index and the absorption most for light polarised perpendicular to its layers. In our tests on four layered semiconductors, that index less the one within the layers was 0.2 to 0.6 too high, so a large birefringence may be half the real one, and a small one many times too small or of the wrong sign. If p, d or f levels of Bi form a band edge, spin–orbit coupling mixes them, which can brighten a weak or forbidden transition, though not one that parity forbids, and can shrink the spread between polarisations.", "The onsets share the error of HSE06's gap. In our tests on 56 compounds of Tl, Pb or Bi, HSE06 without spin–orbit coupling missed the measured gap by 0.5 eV on average, and was usually too wide.", "Coordinates of k are in the reciprocal axes of the conventional cell.", "The remaining notes are on the crystal's structure and ground state.", "The ground state's two gaps alone don't show whether spin–orbit coupling has inverted the bands.", "Without spin–orbit coupling, the gap in r²SCAN+rVV10 of a compound of Pb, Bi or Po can be far wider than the real one, as it is in PbTe and Bi₂Te₃.", "With spin–orbit coupling a gap in r²SCAN+rVV10 is usually too narrow, unless the bands are inverted, so it needn't be nearer the real one than the gap without."], "caution": "Some of these results are doubtful; see the notes after them.", "structure": {"cell": {"a": 4.095, "c": 58.088}, "sites": [["Bi", "3a", 0, 0, 0], ["Bi", "3a", 0, 0, 0.1029], ["Bi", "3a", 0, 0, 0.5035], ["In", "3a", 0, 0, 0.6023], ["Se", "3a", 0, 0, 0.1973], ["Se", "3a", 0, 0, 0.2994], ["Se", "3a", 0, 0, 0.409], ["Se", "3a", 0, 0, 0.6937], ["Se", "3a", 0, 0, 0.803], ["Se", "3a", 0, 0, 0.9137]], "relaxed_in": "r²SCAN+rVV10", "starting_structure": "a calculated one from the Materials Project"}, "values": {"refractive_index_at_long_wavelengths": 3.84, "electronic_permittivity": 14.8, "refractive_index_at_589_nm": 5.13, "refractive_index_at_589_nm_by_polarisation": {"across c": 5.46, "along c": 4.4}, "birefringence_at_long_wavelengths": 0.092, "birefringence_at_589_nm": 1.064, "abbe_number": null, "onset_of_direct_absorption_at_1_per_μm_eV": 1.47, "onset_above_band_gap_eV": 0.49, "onset_of_direct_absorption_at_10_per_μm_eV": 1.9, "direct_absorption_at_589_nm_per_μm": 15, "efficiency_of_an_ideal_solar_cell_0.5_μm_thick_by_direct_absorption_percent": 22.2}, "ground_state": {"method": "r²SCAN+rVV10", "program": "dft", "energy_above_hull_meV_per_atom": 4, "magnetic_order": "none"}, "notes_on_the_results": {"notes": ["Spin–orbit coupling takes much of HSE06's gap, so this spectrum, which lacks it, may be far from the real one.", "Every transition is moved up by 0.20 eV, which makes the least direct gap 0.98 eV, as in HSE06. That is also its band gap.", "The transition across r²SCAN+rVV10's least direct gap, at the zone-boundary point k = (0, 0, 1.5), is weak: its Kane energy 2|p|²/m is 0.65 eV, as a mean over polarisations (0.00 across c and 2.0 along c). The first transition at that point whose mean Kane energy is 1 eV or more lies 1.17 eV higher.", "Direct absorption that is under 1 per μm, but can still matter in a thick piece, begins at the least direct gap of 0.98 eV.", "Some polarisation reaches 1 per μm at 1.37 eV, and at 1.57 eV all of them do, a spread of 0.20 eV. By axis, it is first reached at 1.57 eV across c and 1.37 eV along c.", "Up to 8 eV, the mean ε₂, smoothed, has a peak of 29 at 3.4 eV.", "Light of 589 nm lies above the direct gap, so the index there is the real part of a complex one, which we haven't tested and which can change fast with the wavelength. The mean index rises by 0.1925 from 656 to 486 nm, for an Abbe number of 21.6, which doesn't count, since the crystal absorbs at or near those wavelengths.", "Sunlight (AM1.5G) offers 49.5 mA/cm² above the band gap of 0.98 eV, of which a film 500 nm thick on a mirror, with no reflection at its front, absorbs 35.5. With only the radiative loss of a perfect absorber with that gap, a film's efficiency would be 22.2%.", "Spin–orbit coupling, which is left out, narrows the least direct gap by 0.67 eV, and may move the onsets by as much. A solar cell's efficiency could be far from this one.", "Spin–orbit coupling may invert these bands, which would make this spectrum's edge false."]}, "run_times": {"this_property": ["HSE06 single point with band energies (10 atoms, 64 k-points, bands at 4 k-points): 81 s on 16 vCPUs (AMD EPYC).", "r²SCAN+rVV10 single point with independent-particle optics, 2 runs (10 atoms, 64 k-points): 21 s (1 k-point for the optics, 16 empty bands) and 2.2 min (51 empty bands) on 4 vCPUs (AMD EPYC).", "Together these used 32 vCPU-minutes."]}}